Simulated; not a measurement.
{"material": "amorphous Al₃₇B₃₃Si₃₀ oxide", "family": "silicate glasses and oxynitrides", "design": {"base": "Si", "second": "B", "second_percent": 33, "third": "Al", "third_percent": 37, "fourth": null, "fourth_percent": 0, "nitrogen": 0}, "nominal_atomic_percent": {"Al": 13.96, "B": 12.45, "O": 62.26, "Si": 11.32}, "method": "The learned potential PET-MAD-S 1.6 cooled 6 melts of about 98 atoms (starting temperature 4100 to 4500 K) at 110 to 120 K/ps, with its pressure corrected to DFT's, to 45% of their starting temperature, and then to 300 K in a few ps. r²SCAN+rVV10 then relaxed each glass's atoms and volume at 0 K. Springs kept the hot anions from pairing. So fast a quench leaves more disorder than a real glass has, and the composition may really crystallise or unmix. VASP then calculated the cells in r²SCAN+rVV10 at one k-point, without spin. A cell counts as relaxed if no force is over 0.15 eV/Å. A learned potential proposes how the ions follow a strain or a field, and directions in which it slides are pinned. That can leave one cell's modulus a fifth too high. The moduli are Voigt's averages, an upper bound. Neighbours are counted within 1.32 times the cation's usual distance to its three nearest anions, and their means are over the cations. The mean bond length averages each kind of bond's median. The formation energy is from the elements' crystals and molecules, whose runs had their own cutoff and k-meshes, with no correction. The electrons' responses are plain r²SCAN's. The spectrum is of independent electrons on a finer mesh, with the empty bands raised by HSE06's shift. Tauc's line is fitted where α is 30,000 to 200,000 per cm, and no gap is given where it ends well below the cells' lowest transitions. The index is at 633 nm, from ε∞ in a finite field, with that spectrum's dispersion.", "check_against_measurements": {"summary": "Against measurements on dense films and bulk glasses of oxides and oxynitrides, this method's mean error, and its root-mean-square error in a change, were: density 1% low and 5% (45 cases); Young's modulus 18% low and 21% (29 cases); index 1% high and 3% (34 cases); dielectric constant κ 3% low and 37% (76 cases); Tauc gap 13% low and 23% (31 cases, and 1 with no value). Over amorphous materials of all sorts, they were 1% high and 2% for 50 bond lengths, and 1% high and 13% for 53 coordination numbers. No formation energy or thermal conductivity was compared.", "properties": {"density": {"bar": "met", "least_change_taken_as_resolved": "12%"}, "Young's modulus": {"bar": "missed, with an error in a change of 21% (23% among films), against a bar of 11% and 64% for predicting no change", "least_change_taken_as_resolved": "26%"}, "refractive index": {"bar": "missed, with an error in a change of 4.1% among films, against a bar of 3.5% and 19% for predicting no change", "least_change_taken_as_resolved": "7%"}, "dielectric constant κ": {"bar": "missed, with an error in a change of 37% (45% among films), against a bar of 15% and 90% for predicting no change", "least_change_taken_as_resolved": "57%"}, "Tauc gap": {"bar": "missed, with an error in a change of 23%, against a bar of 9% and 39% for predicting no change", "least_change_taken_as_resolved": "26%"}, "mean bond length": {"bar": "missed, with an error in a change of 2.7% among films, against a bar of 2% and 22% for predicting no change", "least_change_taken_as_resolved": "4%"}, "mean coordination number": {"bar": "missed, with an error in a change of 13% (15% among films), against a bar of 10% and 69% for predicting no change", "least_change_taken_as_resolved": "17%"}}}, "density_g_per_cm3": {"mean": 2.338, "standard_error": 0.043, "cells": 6}, "youngs_modulus_gpa": {"mean": 66.424, "standard_error": 3.314, "cells": 6}, "refractive_index": {"mean": 1.511, "standard_error": 0.011, "cells": 4}, "static_dielectric_constant": {"mean": 4.757, "standard_error": 0.228, "cells": 4}, "tauc_gap_ev": {"mean": 6.907, "standard_error": 0.062, "cells": 4}, "mean_coordination": {"mean": 3.83, "standard_error": 0.022, "cells": 6}, "mean_bond_length_angstrom": {"mean": 1.628, "standard_error": 0.002, "cells": 6}, "formation_energy_ev_per_atom": {"mean": -2.876, "standard_error": 0.007, "cells": 6}, "reuss_lower_bound_on_youngs_modulus_gpa": 50.297, "neighbours": {"Al": {"O": {"number": 4.337, "median_distance_angstrom": 1.797}}, "B": {"O": {"number": 3.082, "median_distance_angstrom": 1.369}}, "O": {"Al": {"number": 0.978, "median_distance_angstrom": 1.797}, "B": {"number": 0.611, "median_distance_angstrom": 1.369}, "Si": {"number": 0.731, "median_distance_angstrom": 1.618}}, "Si": {"O": {"number": 4.015, "median_distance_angstrom": 1.618}}}, "spectrum": {"note": "Near and below the gap it includes the defect states that so fast a quench leaves.", "photon_energy_ev": [5.9, 6.4, 6.9, 7.4, 7.9, 8.4, 8.9, 9.4, 9.9], "epsilon_2": [0.0, 0.004, 0.029, 0.085, 0.186, 0.329, 0.589, 0.899, 1.329]}, "notes_on_the_results": {"remarks": ["HSE06's highest filled and lowest empty levels at Γ, which may be a defect's, lie 6.18, 6.33, 6.36, 6.24 eV apart in the cells. It puts the six levels on each side of the gap 1.15 eV further apart, on average, than r²SCAN does.", "Tauc's line is fitted to the cells' mean r²SCAN spectrum of independent electrons, raised by that much, where α is 30,000 to 200,000 cm⁻¹. α first reaches 10,000 cm⁻¹ at 7.05 eV and 100,000 cm⁻¹ at 8.60 eV.", "The cells' own indices are 1.478, 1.528, 1.526, 1.511, and those cells' mean density is 2.303 g/cm³."]}, "run_times": ["melt and quench on the learned potential PET-MAD-S 1.6 (with VASP's single points, to correct its pressure), 6 runs (98 to 101 atoms): 4,633 to 8,493 s each on 4 vCPUs (AMD EPYC).", "r²SCAN+rVV10 relaxation in VASP, 6 runs (98 to 101 atoms): 257 to 390 s each on 16 vCPUs (AMD EPYC, Intel Xeon).", "r²SCAN response to a field in VASP, 4 runs (98 to 101 atoms): 736 to 2,237 s each on 16 vCPUs (AMD EPYC, Intel Xeon).", "r²SCAN response to a field in VASP (again, by damped steps, as the Born charges had missed their sum rule), 3 runs (98 to 101 atoms): 1,386 to 2,774 s each on 16 vCPUs (AMD EPYC, Intel Xeon).", "r²SCAN+rVV10 force constants in VASP, 4 runs (98 to 101 atoms): 601 to 829 s each on 16 vCPUs (AMD EPYC, Intel Xeon).", "r²SCAN+rVV10 elastic constants in VASP, 6 runs (98 to 101 atoms): 724 to 1,441 s each on 16 vCPUs (AMD EPYC).", "HSE06 levels in VASP, 4 runs (98 to 101 atoms): 103 to 296 s each on 16 vCPUs (AMD EPYC, Intel Xeon).", "r²SCAN optical spectrum in VASP, 4 runs (98 to 101 atoms): 451 to 568 s each on 16 vCPUs (AMD EPYC, Intel Xeon)."]}